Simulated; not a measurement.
{"formula": "Sr3Fe2O4Cl2", "space_group": "I4/mmm", "property": "band gap", "method": {"name": "HSE06, without phonons or spin–orbit coupling", "program": "dft", "known_error": "In our tests on 44 magnetic insulators of 3d metals, HSE06 missed the measured gap, mostly an edge of absorption, by 0.7 eV on average, and was usually too wide."}, "notes": ["Whether the gap is direct is judged in the zone of the magnetic cell, which is twice as large as the crystal's primitive cell and folds its bands.", "Excitations within a partly filled d shell can absorb light far below this gap.", "The remaining notes are on the crystal's structure and ground state.", "r²SCAN+U can choose the wrong magnetic order, or give one to a crystal that really has none."], "caution": "The crystal's structure or ground state is in some doubt; see the notes after the results.", "structure": {"cell": {"a": 4.023, "c": 22.652}, "sites": [["Sr", "2a", 0, 0, 0], ["Sr", "4e", 0, 0, 0.1516], ["Fe", "4e", 0, 0, 0.4265], ["O", "8g", 0, 0.5, 0.0774], ["Cl", "4e", 0, 0, 0.2955]], "relaxed_in": "r²SCAN+U (U = 2.5 eV on Fe)", "starting_structure": "a calculated one from the Materials Project"}, "values": {"band_gap_eV": 3.42, "gap_type": "indirect", "least_direct_gap_eV": 3.46, "sizes_of_the_largest_moments_within_atomic_spheres_μB": {"Fe": 3.43}}, "measured": ["Measured: ordered moment 2.82 μB (for Fe)."], "ground_state": {"method": "r²SCAN+U", "program": "dft", "energy_above_hull_meV_per_atom": 41, "band_gap_eV": 2.82, "magnetic_order": "antiferromagnetic"}, "notes_on_the_results": {"notes": ["The remaining notes are on the crystal's structure and ground state.", "The lowest calculated mixture of competing phases rests on the fitted energy of Fe, with which that metal's compounds are usually off by 0.1 eV for each of its atoms, and seldom by over 0.3. Alloys and other metal-rich compounds of Fe are left out in r²SCAN+U, and one of them might lower the mixture."]}, "run_times": {"this_property": ["HSE06 single point with band energies (22 atoms, 36 k-points, bands at 4 k-points, spin-polarised): 97 s on 16 vCPUs (AMD EPYC)."]}}